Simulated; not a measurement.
{"formula": "Sb4Se3S3", "space_group": "Pmc2_1", "property": "second-order optical susceptibility", "method": {"name": "r²SCAN perturbation theory to third order, for the electrons at low frequency with the ions held, on the structure from r²SCAN+rVV10", "program": "The DFT code, with our own scripts for the figures over directions", "known_error": "In our tests on CdTe, ZnGeP₂, GaAs and ZnO, whose gaps in r²SCAN are under 1.5 eV, the largest entries were 1.2, 1.2, 1.35 and 3.2 times those measured with infrared light (ZnO's by Zu et al., arXiv:2304.14532), and a smaller entry was far rougher."}, "notes": ["The response has local fields but no excitons, and keeps r²SCAN's own gap, which is about 1.2 eV on its k-mesh, though a mesh can miss the band edges.", "d is half of χ⁽²⁾, in Voigt's notation with x, y and z along a, b and c. Symmetry, and Kleinman's at low frequency, gives the entries that aren't listed, and all change sign in the inverted crystal.", "A powder's d is Kurtz and Perry's root mean square over orientations, which ignores phase matching. The largest d is a size, without its sign.", "The values leave out spin–orbit coupling.", "The remaining notes are on the crystal's structure and ground state.", "Without spin–orbit coupling, a narrow gap in r²SCAN+rVV10 of a compound of Sb, Te, Hg or Tl can be too wide as well as too narrow."], "structure": {"cell": {"a": 3.913, "b": 11.407, "c": 11.611}, "sites": [["Sb", "2a", 0, 0.0885, 0], ["Sb", "2a", 0, 0.2937, 0.3222], ["Sb", "2b", 0.5, 0.2098, 0.6225], ["Sb", "2b", 0.5, 0.4212, 0.9395], ["Se", "2a", 0, 0.049, 0.6869], ["Se", "2a", 0, 0.3815, 0.5285], ["Se", "2b", 0.5, 0.1233, 0.4152], ["S", "2a", 0, 0.3099, 0.8472], ["S", "2b", 0.5, 0.1968, 0.0932], ["S", "2b", 0.5, 0.4454, 0.2651]], "relaxed_in": "r²SCAN+rVV10", "starting_structure": "a calculated one from the Materials Project"}, "values": {"powder_d_pm_per_V": 11.4, "largest_d_with_pump_and_harmonic_polarised_alike_pm_per_V": 19.5, "light_polarised_for_that_d": "at θ = 47° from z and φ = 90° from x", "d_pm_per_V": {"d32": -14.4, "d33": -11.8, "d31": 1.72}, "refractive_indices_for_light_polarised": {"along a": 4.07, "along b": 3.865, "along c": 3.007}, "miller_ratio_pm_per_V": 0.006}, "ground_state": {"method": "r²SCAN+rVV10", "program": "dft", "energy_above_hull_meV_per_atom": 7, "magnetic_order": "none"}, "notes_on_the_results": {"notes": ["Miller's ratio is the powder's d over the cube of the mean linear susceptibility. The run bounds its own numerical error at 0.08 pm/V in an entry of d."]}, "run_times": {"this_property": ["r²SCAN DFPT Raman tensors and χ⁽²⁾ with their ground state (20 atoms, 24 k-points, 192-point k-mesh for the density and further k-points of its own for the field's response): 19 min on 16 vCPUs (AMD EPYC)."]}}